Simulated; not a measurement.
{"formula": "ZnS", "space_group": "P3m1", "property": "Bader charges", "method": {"name": "r²SCAN, with Bader's analysis of the density", "program": "our DFT code", "known_error": "In our tests on over 100 crystals, our DFT code's and VASP's mean charges of an element differed by 0.01 e in the median, and by about 0.3 e at most, in perchlorates, where our DFT code's match a calculation with all the electrons."}, "notes": ["A Bader charge is not an oxidation state: in a salt it's usually smaller, and in an alloy it also counts how the atoms share the space.", "Our own script averages the atoms' charges, and gives any maximum of the density on a bond between two like atoms of a non-metal or metalloid to those atoms.", "The remaining notes are on the crystal's structure and ground state.", "The gap in r²SCAN is typically 20 to 30% too narrow, by our tests."], "values": {"mean_charges_e": {"Zn": 0.96, "S": -0.96}, "mean_basin_volumes_Å3": {"Zn": 13.1, "S": 26.0}}, "structure": {"cell": {"a": 3.81, "c": 80.932}, "sites": [["Zn", "1a", 0, 0, 0], ["Zn", "1a", 0, 0, 0.077], ["Zn", "1a", 0, 0, 0.154], ["Zn", "1a", 0, 0, 0.2694], ["Zn", "1a", 0, 0, 0.3847], ["Zn", "1a", 0, 0, 0.5001], ["Zn", "1a", 0, 0, 0.6154], ["Zn", "1a", 0, 0, 0.7308], ["Zn", "1a", 0, 0, 0.8461], ["Zn", "1b", "1/3", "2/3", 0.1155], ["Zn", "1b", "1/3", "2/3", 0.2309], ["Zn", "1b", "1/3", "2/3", 0.3079], ["Zn", "1b", "1/3", "2/3", 0.4232], ["Zn", "1b", "1/3", "2/3", 0.5385], ["Zn", "1b", "1/3", "2/3", 0.6539], ["Zn", "1b", "1/3", "2/3", 0.7692], ["Zn", "1b", "1/3", "2/3", 0.8846], ["Zn", "1b", "1/3", "2/3", 0.9616], ["Zn", "1c", "2/3", "1/3", 0.0385], ["Zn", "1c", "2/3", "1/3", 0.1924], ["Zn", "1c", "2/3", "1/3", 0.3463], ["Zn", "1c", "2/3", "1/3", 0.4616], ["Zn", "1c", "2/3", "1/3", 0.577], ["Zn", "1c", "2/3", "1/3", 0.6923], ["Zn", "1c", "2/3", "1/3", 0.8077], ["Zn", "1c", "2/3", "1/3", 0.9231], ["S", "1a", 0, 0, 0.0482], ["S", "1a", 0, 0, 0.1252], ["S", "1a", 0, 0, 0.2405], ["S", "1a", 0, 0, 0.3559], ["S", "1a", 0, 0, 0.4713], ["S", "1a", 0, 0, 0.5866], ["S", "1a", 0, 0, 0.702], ["S", "1a", 0, 0, 0.8173], ["S", "1a", 0, 0, 0.9712], ["S", "1b", "1/3", "2/3", 0.0866], ["S", "1b", "1/3", "2/3", 0.202], ["S", "1b", "1/3", "2/3", 0.279], ["S", "1b", "1/3", "2/3", 0.3944], ["S", "1b", "1/3", "2/3", 0.5097], ["S", "1b", "1/3", "2/3", 0.6251], ["S", "1b", "1/3", "2/3", 0.7404], ["S", "1b", "1/3", "2/3", 0.8557], ["S", "1b", "1/3", "2/3", 0.9327], ["S", "1c", "2/3", "1/3", 0.0096], ["S", "1c", "2/3", "1/3", 0.1636], ["S", "1c", "2/3", "1/3", 0.3175], ["S", "1c", "2/3", "1/3", 0.4328], ["S", "1c", "2/3", "1/3", 0.5482], ["S", "1c", "2/3", "1/3", 0.6635], ["S", "1c", "2/3", "1/3", 0.7788], ["S", "1c", "2/3", "1/3", 0.8942]], "relaxed_in": "r²SCAN", "starting_structure": "a calculated one from the Materials Project"}, "ground_state": {"method": "r²SCAN", "program": "our DFT code", "energy_above_hull_meV_per_atom": 0, "magnetic_order": "none"}, "run_times": {"this_property": ["Our DFT code, r²SCAN single point with Bader charges (52 atoms, 100 k-points): 53 s on 16 vCPUs (Intel Xeon)."]}}